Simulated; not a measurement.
{"formula": "Sr2DyNbO6", "space_group": "P2_1/c", "property": "point defect", "of": {"defect": "La on Sr's site"}, "method": {"name": "r²SCAN supercell at one k-point, searched from several starting structures in PBEsol, corrected for its size, and set against HSE06's band edges", "program": "VASP 6.6.1, with our DFT code for the band edges and the permittivity, and pydefect 0.10.1 for the correction"}, "notes": ["Charges from +1 to −1 were calculated, in a supercell of 80 atoms whose images lie 11.6 Å apart. There, at one mean-value k-point, away from Γ, VASP relaxed ten defect structures with PBEsol, and then, with r²SCAN, the best at each charge that the defect held. A relaxation stops, often at its first step in the second functional, once it is predicted to gain under 4 meV more in the first or 8 meV in the second, and that gain is counted. One that runs out of steps may have up to 50 meV left. The size correction (after Kumagai and Oba) uses a static permittivity of 29 to 35 by axis.", "Aligned by the mean electrostatic potential, HSE06's valence-band top lies 0.75 eV below r²SCAN's, and its conduction-band bottom 0.32 eV above r²SCAN's, whose gap is 3.80 eV with the supercell's settings. The 4f electrons of Dy are held in the core, so any band edge, level or trapping that they would bring is left out. Unless it is said below, a deep level stays put while those edges move, so its depth changes by that edge's shift.", "Only the nearest neighbours are listed, so longer bonds may be left out. In such a compound of Nb, HSE06's gap may be too wide as well as too narrow, and the levels' depths err with it. The edges' error also passes into the formation energies of charged states, and of those with a shallow or localised carrier.", "The remaining notes are on the crystal's structure and ground state.", "Dy is calculated as trivalent, with its 4f electrons held in the core, so their moment and levels are left out. Its PAW file is pslibrary's, regenerated with an added f projector that was set by agreement with VASP.", "The gap in r²SCAN is usually too narrow, but the 4f levels that are left out, above all Pr's and Tb's, can really lie inside a wide gap, and make the real one narrower still."], "caution": "Some of these results are doubtful; see the notes after them.", "values": {"host_band_gap_eV": 4.87, "stable_charges": [1, 0], "further_charges_may_be_stable": true, "transition_levels": [{"charges": "+1/0", "above_valence_band_eV": 4.33, "below_conduction_band_eV": 0.55, "kind": "electron localised at the defect"}], "formation_energy_with_fermi_level_at_valence_band_top_eV": {"+1": -4.07, "0": 0.26}, "formation_energy_with_fermi_level_in_mid_gap_eV": -1.63, "growth_for_these_energies": {"favours_the_defect": "most", "chemical_potentials_from_elements_at_0_K_eV": {"La": -2.17, "Sr": -1.53}, "in_equilibrium_with": ["elemental Nb", "solid Dy₂O₃ from the Materials Project", "solid La₂O₃ from the Materials Project", "solid La₃NbO₇ from the Materials Project"]}, "unpaired_electrons": {"+1": 0, "0": 1}, "capture_of_a_carrier": {"charge_before": 0, "captures": "hole", "zero_phonon_line_eV": 4.33, "relaxation_energy_eV": 0.89, "mean_phonon_energy_meV": 77, "huang_rhys_factor": 11.7, "classical_barrier_to_nonradiative_capture_eV": 3.3, "emission_peak_if_radiative_eV": 3.43, "emission_width_at_300_K_eV": 0.65}}, "structure": {"cell": {"a": 5.806, "b": 5.887, "c": 10.067, "beta": 125.01}, "sites": [["Sr", "4e", 0.2583, 0.0375, 0.7496], ["Dy", "2a", 0, 0, 0], ["Nb", "2d", 0.5, 0, 0.5], ["O", "4e", 0.1837, 0.0243, 0.2654], ["O", "4e", 0.2676, 0.6968, 0.0416], ["O", "4e", 0.351, 0.2253, 0.0453]], "relaxed_in": "r²SCAN", "starting_structure": "a calculated one from the Open Quantum Materials Database"}, "ground_state": {"method": "r²SCAN", "program": "our DFT code", "energy_above_hull_meV_per_atom": 0, "magnetic_order_without_4f_moments": "none"}, "notes_on_the_results": {"notes": ["At the level (+1/0) the electron is localised on a single Nb (one with 6 O neighbours). Its energy is taken from the orbital that it fills, in the distorted cell with that orbital empty, since r²SCAN would spread it out, and moves with the conduction-band bottom from r²SCAN to HSE06. It isn't known whether the defect can turn negative, since no starting structure put a second electron into the first one's distortion.", "At a charge of +1, it has 8 O at 2.40 to 2.87 Å, where Sr had 8 O at 2.51 to 2.92 Å. At a charge of 0 the defect has the localised electron. 71% of its orbital is on one Nb. The Nb's 6 bonds to O, of 1.99 to 2.05 Å, lengthen by between 0.02 and 0.07 Å. Farther out, one La at 3.40 Å moves most, by 0.13 Å inwards.", "At a charge of 0 the defect can capture a hole from the valence-band top, which frees 4.33 eV. The atoms then move, by 2.2 amu^½ Å in mass-weighted distance, and give 0.89 eV to phonons, so the emission peaks at 3.43 eV. Of that relaxation, 0.35 eV is the correction for the cell's size, mostly for the ions' polarisation beyond it. The motion and its forces are only those within the cell. By the forces that set off that motion, the phonons' mean energy is 77 meV, and so the Huang–Rhys factor is 12. That makes the band 0.62 eV wide at half its height in the cold, and 0.65 eV at 300 K. The two states' parabolas cross 3.3 eV up, which is the classical barrier to capture without light. Any error in HSE06's gap passes into these energies. Stiff modes rule the phonons' mean energy, so the Huang–Rhys factor is a lower bound. The hole is taken from its band's edge, though by this method it first traps itself in this crystal, by 0.72 eV, which would lower the zero-phonon line by as much. In our tests in GaN, this method's emission peaks were 0.15 to 0.9 eV too low.", "Where La has a partly filled d or f shell, its levels are less sure, since r²SCAN misplaces such a shell. At a charge of −1 the extra electrons spread widely from each of the search's usual starting structures that settled in PBEsol, whose conduction band lies too low. So four distorted starting structures were relaxed again at a k-point where that band lies 0.14 eV higher. None gave a settled structure with those electrons localised in the gap. A DX centre isn't ruled out.", "By this method an electron also traps itself in the perfect crystal, by 0.33 eV, so no more than the rest of its depth binds it to the defect.", "O₂ is taken as no richer than at 1000 K and 1 bar, and all else is at 0 K. With the Fermi level less than 4.07 eV above the valence-band top its energy is below zero, so it would form until it had pushed the Fermi level back."], "on_the_method": {"known_error": "Twenty donors' levels were 0.15 eV from measured ones on average, but the seven deeper than 0.1 eV were 0.4 off and the worst 1.4; formation energies were 0.5 eV off for Schottky and Frenkel pairs, nearly all in halides, and a like calculation of neutral oxygen vacancies was 0.8 eV off."}}, "run_times": {"this_property": ["Our DFT code, r²SCAN single point (20 atoms, 36 k-points): 15 s on 4 vCPUs (AMD EPYC).", "Our DFT code, HSE06 single point with band energies (20 atoms, 24 k-points, bands at 5 k-points): 1.9 min on 16 vCPUs (AMD EPYC).", "Our DFT code, r²SCAN single point with band energies (20 atoms, 64 k-points, bands at 4 k-points): 21 s on 4 vCPUs (AMD EPYC).", "Our DFT code, r²SCAN DFPT Γ-point phonons, permittivity and Born charges with their ground state (20 atoms, 36 k-points, 144-point k-mesh for the field's response in a reduced basis): 8.5 min on 16 vCPUs (AMD EPYC).", "pydefect, finite-size charge corrections, 15 runs: 2 to 4 s each on 4 vCPUs, summing to 37 s.", "Its runs, timed or not, include those on the perfect crystal, and any on an element, but not those behind its hull of competing phases."]}}